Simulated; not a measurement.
{"formula": "Ca2YbTaO6", "space_group": "Pc", "property": "magnetic ground state among collinear orders", "method": {"name": "r²SCAN", "program": "dft", "known_error": "On compounds of Ce, Yb and the actinides in our tests, it told rightly whether a magnet has a net moment or is an antiferromagnet in 29 of 41, and gave moments to 30 of 43 that have no magnetic order. Its competing phases and elements may have used any of our builds. Put on one zero, their energies agreed within 0.13 meV per atom in nine of ten, but about one magnetic run in fifty ended in another state."}, "notes": ["The moments are spins alone, and a site's is that within a sphere whose radius is about 0.4 of its atom's shortest bond.", "The values with spin–orbit coupling rest on a further run, with no atom moved and the spins started along c. All the others leave it out.", "r²SCAN binds trivalent Yb too weakly, by about 0.6 eV for each Yb atom beyond its usual error, and divalent YbCl₂ by 0.4, in our tests against measurement. It also puts Yb's filled 4f levels too high, which narrows the gap of a compound of divalent Yb or closes it.", "Beside the open 4f shell of trivalent Ce, Eu or Yb, the gap in r²SCAN usually opens at the 4f levels, and was 4 to 8 times too narrow in our tests on five oxides.", "With spin–orbit coupling a gap in r²SCAN is usually too narrow, so it needn't be nearer the real one than the gap without."], "caution": "Some of these results are doubtful; see the notes after them.", "values": {"magnetic_order": "ferromagnetic", "kind_of_order_is_decided_in_this_method": false, "net_moment_μB_per_formula_unit": 1.0, "magnetisation_T": 0.09, "site_moments_μB": {"Yb": 0.93}, "with_spin_orbit": {"sizes_of_spin_moments_μB": {"Yb": 0.85}, "net_spin_moment_μB_per_formula_unit": 0.92}, "without_it_on_the_same_k_points": {"sizes_of_spin_moments_μB": {"Yb": 0.93}, "net_spin_moment_μB_per_formula_unit": 1.0}, "list_of_orders": [{"order": "parallel spins", "energy_meV_per_magnetic_atom": 0}, {"order": "spins opposed in none of the Yb–Yb pairs at 5.38 Å, none at 5.43 Å and all at 5.80 Å", "energy_meV_per_magnetic_atom": 0.0}, {"order": "spins opposed in half of the Yb–Yb pairs at 5.38 Å, half at 5.43 Å and all at 5.80 Å", "energy_meV_per_magnetic_atom": 0.1}, {"order": "spins opposed in half of the Yb–Yb pairs at 5.38 Å, half at 5.43 Å and none at 5.80 Å", "energy_meV_per_magnetic_atom": 0.1}, {"order": "spins opposed in all of the Yb–Yb pairs at 5.38 Å, none at 5.43 Å and all at 5.80 Å", "energy_meV_per_magnetic_atom": 0.2}]}, "structure": {"cell": {"a": 5.53, "b": 5.804, "c": 9.725, "beta": 123.92}, "sites": [["Ca", "2a", 0, 0.2013, 0], ["Ca", "2a", 0.2331, 0.2548, 0.7469], ["Yb", "2a", 0.4528, 0.3013, 0.4771], ["Ta", "2a", 0.7395, 0.2376, 0.2541], ["O", "2a", 0.0163, 0.4972, 0.8466], ["O", "2a", 0.0975, 0.0584, 0.3224], ["O", "2a", 0.3963, 0.3974, 0.2208], ["O", "2a", 0.5245, 0.0652, 0.679], ["O", "2a", 0.6273, 0.3281, 0.0307], ["O", "2a", 0.8297, 0.1737, 0.4849]], "relaxed_in": "r²SCAN", "starting_structure": "a guess, made by putting other elements into another crystal's structure, and relaxing or resizing it with learned potentials"}, "ground_state": {"method": "r²SCAN", "program": "dft", "energy_above_hull_meV_per_atom": 31}, "notes_on_the_results": {"notes": ["By their coarse meshes of k-points, the list's energies can be several meV off.", "The lowest orders that were compared lie within 1 meV per magnetic atom of each other, so in this method the crystal would order only below about 10 K, if at all, unless other pairs of spins couple more strongly.", "The magnetic order is undecided, since the lowest states are too close to rank with confidence. One of them has opposed spins and no net moment, and the values are for another.", "This is the lowest state found from 13 collinear starts. The list's distances and energies, per Yb, are from rougher runs with fewer k-points, on the structure relaxed from parallel spins. In the rougher runs, an opposed order at +0.2 meV per Yb has a gap in r²SCAN that is 0.06 eV wider than parallel spins'. The list leaves out further states, from +0.2 up."]}}